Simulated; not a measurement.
{"formula": "Sr6Ag2S", "space_group": "P2_1/c", "property": "electric field gradients and quadrupole couplings", "method": {"name": "r²SCAN", "program": "dft", "known_error": "In our tests on 74 crystals, 83 quadrupole couplings of various elements lay typically 10% from the measured ones, and within 25% four times in five, though small ones can be far off."}, "notes": ["The gradients are for atoms at rest. Vzz is the tensor's principal value of largest size. A coupling is the size of eQVzz/h, for the isotope's tabulated quadrupole moment Q (Stone, IAEA, INDC(NDS)-0833, 2021). A site's number counts its element's sites in the structure's order."], "caution": "Some of these results are doubtful; see the notes after them.", "structure": {"cell": {"a": 7.516, "b": 8.387, "c": 13.285, "beta": 123.09}, "sites": [["Sr", "4e", 0.1013, 0.0417, 0.2468], ["Sr", "4e", 0.2319, 0.6859, 0.0686], ["Sr", "4e", 0.389, 0.1803, 0.0646], ["Ag", "4e", 0.306, 0.1098, 0.7594], ["S", "2a", 0, 0, 0]], "relaxed_in": "r²SCAN", "starting_structure": "a calculated one from the Alexandria database"}, "values": {"sites": {"Sr1": {"Vzz_1e21_V_per_m2": 3.77, "asymmetry": 0.79, "isotope": "87Sr", "quadrupole_coupling_size_MHz": 27.8, "highest_NQR_line_MHz": 4.39}, "Sr2": {"Vzz_1e21_V_per_m2": -4.02, "asymmetry": 0.92, "isotope": "87Sr", "quadrupole_coupling_size_MHz": 29.7, "highest_NQR_line_MHz": 4.58}, "Sr3": {"Vzz_1e21_V_per_m2": -2.92, "asymmetry": 0.91, "isotope": "87Sr", "quadrupole_coupling_size_MHz": 21.6, "highest_NQR_line_MHz": 3.34}, "Ag": {"Vzz_1e21_V_per_m2": 3.63, "asymmetry": 0.84}, "S": {"Vzz_1e21_V_per_m2": -0.77, "asymmetry": 0.75, "Vzz_axis": "at 43° to its shortest bond (to Sr)", "isotope": "33S", "quadrupole_coupling_size_MHz": 1.29, "highest_NQR_line_MHz": 0.7}}}, "ground_state": {"method": "r²SCAN", "program": "dft", "energy_above_hull_meV_per_atom": 59, "magnetic_order": "none"}, "notes_on_the_results": {"notes": ["By Löwdin's projections, S's p orbital along the axis of Vzz holds 1.63 electrons, and the two across it 1.62 each on average. These counts move charge from anions to cations, so they compare only between sites with like neighbours, and to about 0.03 electron. In our tests an imbalance of under 0.2 electron followed the gradient poorly.", "At Sr1, Sr2, Sr3 and Ag, a coarser mesh of k-points may change the gradient by up to a quarter, or by 0.04 × 10²¹ V/m² where it is small.", "Where the asymmetry is near 1, Vzz's sign and axis say little."]}, "run_times": {"this_property": ["r²SCAN single point with electric field gradients, 2 runs (18 atoms): 24 s (140 k-points) and 71 s (280 k-points) on 16 vCPUs (Intel Xeon).", "r²SCAN single point (18 atoms, 126 k-points): 31 s on 16 vCPUs (AMD EPYC).", "Together these used 34 vCPU-minutes."]}}